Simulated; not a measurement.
{"molecule": "GaF3(C2H4)", "what": "The cross section and rate for the ionisation of (ethylene)trifluorogallium by electrons, with its polarisability, in the gas", "formula": "C2H4F3Ga", "ligands": {"C2H4": "ethylene"}, "about": "Each species is calculated as one molecule in vacuum, in its lowest form found. Molecules are chosen to fill series, and some have never been made.", "series": ["The ions of MF3(C2H4), in the gas", "The ions of Ga(C2H4)X3, in the gas", "The ions of GaF3L (L neutral), in the gas"], "method": {"structure": "The lowest form found of the neutral, a singlet, from starts that the learned potential OrbMol-v2 proposed. It was relaxed in ωB97X-D3(BJ), in PySCF.", "cross_section": "The binary-encounter-Bethe (BEB) model of Kim and Rudd (Phys. Rev. A 50, 3954), a formula with no fitted constant, on the binding and kinetic energies of Hartree–Fock orbitals from PySCF 2.15.1. Those are in def2-TZVP. The level with the largest share (94%) of the orbital that ωB97X-D3(BJ)'s ion lacks is moved to ωB97M-V's vertical ionisation energy, as is any that lies above that, and the others keep Hartree–Fock's energies, which are often too deep. The rates depend strongly on those levels, so they're rougher than the peak. It's the total over all the ions that a collision gives, but leaves out excitation followed by autoionisation. Orbitals of like energies are listed together. Atoms beyond Ne have that basis uncontracted, and SBKJC core potentials, after Huo and Kim (Chem. Phys. Lett. 319, 576). Ionisation from those cores is left out.", "on_G₀W₀'s_levels": "The same sum, on ωB97X-D3(BJ)'s orbitals in that basis, with their binding energies from PySCF's G₀W₀ (density-fitted, by analytic continuation), and with no level moved. Each estimates a band of the photoelectron spectrum, without spin–orbit coupling, though beyond about 20 eV a real band often breaks up into satellites. Levels that DFT puts deeper than 40 eV only keep DFT's energies, and are marked so. A level's make-up is Löwdin's, in the free atoms' orbitals.", "dipole_and_polarisability": "ωB97M-V without its VV10 term, in PySCF, with all electrons in x2c-TZVPPall and diffuse functions. The polarisability is the electronic part alone, from the dipole in small static fields."}, "checks_against_measurements": ["On 13 measured peak cross sections of main-group molecules (etchants, CO2 and halides of Si, Ga, Ge and Sn), BEB on Hartree–Fock's levels is off by a mean of 1.54 Å² (20.6%), and it misses the limits that were set beforehand (20% in values, 50% in their differences, and 85% of those with the right sign). Its mean signed error is -9.8%, and its largest is 3.71 Å². Its differences between related molecules are 38% off, and 10 of the 11 that are clearly not zero have the right sign. On those 13, BEB on G₀W₀'s levels is off by 22.7%, and misses the limits too. On 7 more (alcohols, oxides of nitrogen and C2H2), which are too few to judge, the two are off by 12.5% and 20.6%, or 16.1% and 19.5% with a rough value for SiMe4.", "The rates, and the cross sections away from the peak, aren't checked.", "On 240 measured photoelectron bands up to 20 eV, of 50 small closed-shell molecules with no metal (matched in order), G₀W₀ is off by a mean of 0.24 eV (1.6%) and at most 1.0 eV, which passes the limit of 3% that was set beforehand. On 58 measured first bands of closed shells, many with heavy atoms, G₀W₀ is off by a mean of 0.15 eV (1.3%) and at most 0.5 eV, which passes the limit of 3% that was set beforehand. Radicals' aren't checked.", "On 16 measured polarisabilities (of hydrides, halides, three metallocenes and OsO4), ωB97M-V is off by a mean of 0.31 Å³ (3.6%), which passes the limit of 6% that was set beforehand, as do its trends. It had no case like this one, so this counts as unchecked."], "vertical_ionisation_energy_eV": {"ωB97M-V": 12.3, "PBE0-D3(BJ)": 12.07, "r²SCAN-D4": 11.73, "B2GP-PLYP-D3(BJ)": 12.41, "CCSD(T)": 12.61}, "Hartree–Fock_orbitals_[binding_eV,kinetic_eV,electrons]": [[12.8, 38.1, 2, "moved to the ionisation energy"], [15.6, 33.6, 2], [16.3, 89.0, 8], [16.5, 82.6, 2], [17.2, 77.1, 6], [18.0, 36.3, 2], [19.0, 69.3, 2], [19.6, 27.4, 2], [23.5, 34.7, 2], [30.4, 46.2, 2], [33.3, 346.5, 10], [41.6, 107.9, 6], [124.5, 166.5, 6], [180.4, 88.4, 2], [307.8, 435.9, 4], [714.2, 1013.4, 6]], "BEB_cross_section_Å²": {"15 eV": 0.199, "20 eV": 1.39, "30 eV": 4.42, "50 eV": 7.71, "70 eV": 9.02, "100 eV": 9.55, "200 eV": 8.61, "500 eV": 5.7, "1000 eV": 3.67}, "its_peak": {"eV": 106, "Å²": 9.56}, "BEB_rate_coefficient_for_Maxwellian_electrons_m³_per_s": {"kT = 2 eV": {"value": 3.6e-17, "with_the_methods'_highest_and_lowest_ionisation_energies": [3.2e-17, 4.7e-17]}, "kT = 3 eV": {"value": 5.1e-16, "with_the_methods'_highest_and_lowest_ionisation_energies": [4.8e-16, 5.9e-16]}, "kT = 5 eV": {"value": 5.4e-15, "with_the_methods'_highest_and_lowest_ionisation_energies": [5.3e-15, 5.8e-15]}, "kT = 10 eV": {"value": 4.2e-14, "with_the_methods'_highest_and_lowest_ionisation_energies": [4.1e-14, 4.3e-14]}}, "on_G₀W₀'s_levels": {"G₀W₀_levels_[binding_eV,kinetic_eV,electrons,make-up]": [[12.6, 53.5, 2, "66% C 2p, 30% F 2p"], [14.2, 87.2, 6, "97% F 2p"], [14.2, 96.0, 4, "96% F 2p"], [14.9, 36.0, 2, "46% C 2p, 42% H 1s"], [15.1, 66.1, 2, "72% F 2p"], [15.4, 79.8, 4, "90% F 2p"], [16.7, 36.1, 2, "69% C 2p, 24% H 1s"], [17.3, 65.8, 2, "66% F 2p"], [18.2, 27.1, 2, "66% C 2p, 27% H 1s"], [21.5, 36.3, 2, "35% H 1s, 35% C 2s"], [27.0, 225.2, 2, "56% Ga 3d, 26% C 2s"], [27.5, 171.9, 2, "43% Ga 3d, 36% C 2s"], [27.8, 345.8, 8, "96% Ga 3d"], [35.7, 108.0, 6, "87% F 2s"], [106.4, 165.3, 6, "100% Ga 3p", "DFT's"], [157.2, 87.8, 2, "100% Ga 3s", "DFT's"], [281.6, 435.4, 4, "99% C 1s", "DFT's"], [672.7, 1012.9, 6, "100% F 1s", "DFT's"]], "BEB_cross_section_Å²": {"15 eV": 0.253, "20 eV": 2.13, "30 eV": 5.57, "50 eV": 9.18, "70 eV": 10.5, "100 eV": 11.0, "200 eV": 9.88, "500 eV": 6.53, "1000 eV": 4.19}, "its_peak": {"eV": 102, "Å²": 11.0}, "BEB_rate_coefficient_for_Maxwellian_electrons_m³_per_s": {"kT = 2 eV": 5.2e-17, "kT = 3 eV": 7.4e-16, "kT = 5 eV": 7.4e-15, "kT = 10 eV": 5.3e-14}, "agreement": "Its first level, at 12.58 eV, is 2% above ωB97M-V's vertical ionisation energy. Its peak is 16% above that on Hartree–Fock's levels, and its rate at kT = 3 eV is 45% above theirs."}, "in_ωB97M-V": {"dipole_moment_D": 4.53, "mean_polarisability_Å³": 7.54}, "atoms_in_ωB97X-D3(BJ)_Å": "Ga 0.000 0.000 0.000; F -1.268 -0.099 -1.206; F -0.477 0.069 1.684; F 1.489 0.811 -0.438; C 0.261 -2.448 0.325; C 1.094 -2.125 -0.674; H -0.784 -2.675 0.134; H 0.601 -2.510 1.353; H 0.748 -2.082 -1.703; H 2.143 -1.911 -0.494", "run_times": ["ωB97X-D3(BJ) relaxations of a neutral species, with its vibrations, and its single points in four functionals and with spin–orbit coupling, and its ions at that structure, its Hartree–Fock orbitals and its dipole in small fields, in PySCF (10 atoms): 919 s on 4 vCPUs (AMD EPYC).", "ωB97X-D3(BJ) single points of a neutral and its cation, with the neutral's Hartree–Fock orbitals and G0W0 levels, in PySCF (10 atoms): 109 s on 4 vCPUs (AMD EPYC)."]}